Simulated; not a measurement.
{"formula": "LiAg2YBr6", "space_group": "R-3", "property": "orbital make-up of the electronic states", "method": {"name": "r²SCAN+rVV10, with Löwdin's projections of the states", "program": "our DFT code", "known_error": "In our tests on 61 crystals, our DFT code and VASP agreed within 0.05 eV on a centre and 1 point on a share nine times in ten, but another choice of orbitals often changes a share by 10 to 60% of itself, and typically moves a centre by 0.1 eV, or by 0.3 for an early metal's d and 0.7 for a metal's p."}, "notes": ["Our DFT code projects the states on free atoms' orbitals, made orthogonal by Löwdin's method, and our own script averages over energy, so counts and shares are approximate.", "A shell's centre is the mean energy of the middle 80% of its filled states, over all its element's atoms, and its marks are the means around their 10% and 90% points. Its count includes its share of the bonds, so a formally empty shell has one too.", "Energies are from the valence-band top, and states are counted down to −12 eV, or −17 for Y 4d and Br 4p. A shell may have gaps between its marks, so its centre is a mean and needn't be a level. Weight in a distant band can pull a mark far out, and the centre too.", "The shares of the highest filled and the lowest empty state are means over any states that are degenerate with them. Those within 0.3 eV can differ, since a flatter band nearby can outweigh that state.", "The rest of the states lies in shells that aren't named, such as most elements' outer s, or in no orbital, as between the atoms. At the lowest empty state it is so large that the named shells are a poor description. Most metals' empty p shells aren't projected on, so their neighbours' counts and shares take in part of that weight.", "The d shell of Y is wide enough to take in part of the neighbours' states, so its weight in the filled states can be too high.", "These states are calculated without spin–orbit coupling, which would split Br 4p.", "The remaining notes are on the crystal's structure and ground state.", "r²SCAN+rVV10 puts Cu's and Ag's filled d levels too high, so such a compound's gap is typically 1 to 2 eV too narrow, and can close."], "structure": {"cell": {"a": 6.979, "c": 19.109}, "sites": [["Li", "3a", 0, 0, 0], ["Ag", "6c", 0, 0, 0.1828], ["Y", "3b", 0, 0, 0.5], ["Br", "18f", 0.002, 0.3532, 0.7478]], "relaxed_in": "r²SCAN+rVV10", "starting_structure": "a calculated one from the Alexandria database"}, "values": {"filled_shells": {"Ag 4d": {"electrons_per_atom": 9.9, "centre_eV": -1.92, "lower_mark_eV": -3.2, "upper_mark_eV": -0.3}, "Y 4d": {"electrons_per_atom": 1.6, "centre_eV": null, "lower_mark_eV": null, "upper_mark_eV": -1.5}, "Br 4p": {"electrons_per_atom": 5.5, "centre_eV": -2.28, "lower_mark_eV": -3.6, "upper_mark_eV": -0.4}}, "shares_within_0.3_eV_of_the_valence_band_top_percent": {"Br 4p": 59, "Ag 4d": 39, "Y 4d": 1, "the rest": 1}, "shares_within_0.3_eV_of_the_conduction_band_bottom_percent": {"Y 4d": 65, "Br 4p": 3, "the rest": 32}, "shares_of_the_highest_filled_state_percent": {"Br 4p": 63, "Ag 4d": 36, "Y 4d": 1, "the rest": 1}, "shares_of_the_lowest_empty_state_percent": {"Y 4d": 15, "Br 4p": 3, "the rest": 82}}, "ground_state": {"method": "r²SCAN+rVV10", "program": "our DFT code", "energy_above_hull_meV_per_atom": 18, "magnetic_order": "none"}, "notes_on_the_results": {"notes": ["Part of Y 4d lies far down, among the s bands, which pull its lower mark down to −13.7 eV, and can pull its centre too, which comes out at −3.81 eV, so neither is given as a value.", "The remaining notes are on the crystal's structure and ground state.", "The crystal's relaxation began in space group R3 with 10 atoms in the primitive cell, and ended within 0.03 Å of the higher symmetry of space group R-3."]}, "run_times": {"this_property": ["Our DFT code, r²SCAN+rVV10 single point with density of states (10 atoms, 5×5×5 k-mesh, 10×10×10 k-mesh for the density of states): 52 s on 16 vCPUs (Intel Xeon)."]}}